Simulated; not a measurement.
{"formula": "Ca4RuN4", "space_group": "P-1", "property": "band gap", "method": {"name": "HSE06, without phonons or spin–orbit coupling, but for the values that name the coupling", "program": "dft", "known_error": "In our tests on 13 compounds of Ru, Rh or Os without moments, to which it gave under 2.3 eV, HSE06's gap was always wider than the measured one, by 0.35 eV on average."}, "notes": ["HSE06's band edges were sought on its k-mesh, at points where the ground state's bands lie at or near their edges, and where its own levels pointed to a narrower gap. So a place that symmetry doesn't fix is usually taken from those bands, and is only rough.", "The change that spin–orbit coupling makes to the gap is from HSE06 made self-consistent with it.", "Coordinates of k are in the reciprocal axes of the conventional cell."], "structure": {"cell": {"a": 6.022, "b": 6.035, "c": 8.573, "alpha": 87.48, "beta": 70.16, "gamma": 69.34}, "sites": [["Ca", "2i", 0.0612, 0.2338, 0.4317], ["Ca", "2i", 0.1908, 0.2265, 0.0192], ["Ca", "2i", 0.2689, 0.7166, 0.1533], ["Ca", "2i", 0.4289, 0.2926, 0.6209], ["Ru", "2i", 0.382, 0.8003, 0.7564], ["N", "2i", 0.1708, -0.0002, 0.6614], ["N", "2i", 0.2695, 0.554, 0.8907], ["N", "2i", 0.3008, 0.4828, 0.3829], ["N", "2i", 0.4206, 0.0232, 0.2018]], "relaxed_in": "r²SCAN", "starting_structure": "a calculated one from the Materials Project"}, "values": {"band_gap_eV": 0.87, "gap_type": "indirect", "valence_top_at": "zone-boundary point k = (0.5, 0.5, 0)", "conduction_bottom_at": "zone-boundary point k = (0, 0.5, −0.5)", "least_direct_gap_eV": 1.17, "least_direct_gap_at": "near k = (−0.42, 0.06, 0.22)", "band_gap_with_spin_orbit_eV": 0.87, "least_direct_gap_with_spin_orbit_eV": 1.17}, "ground_state": {"method": "r²SCAN", "program": "dft", "energy_above_hull_meV_per_atom": 95, "band_gap_eV": 0.09, "magnetic_order": "none"}, "run_times": {"this_property": ["HSE06 single point with band energies, 2 runs (18 atoms, bands at 10 k-points): 25 s (18 k-points) and 42 s (60 k-points) on 16 vCPUs (AMD EPYC).", "HSE06 single point, 2 runs (18 atoms): 12 s (18 k-points) and 42 s (60 k-points) on 16 vCPUs (AMD EPYC).", "r²SCAN+SOC single point with band energies (18 atoms, 48 k-points, with a search for the band edges over many further k-points): 25 s on 16 vCPUs (AMD EPYC).", "HSE06+SOC single point with band energies (18 atoms, 18 k-points, bands at 4 k-points): 2.2 min on 16 vCPUs (AMD EPYC).", "Together these used 74 vCPU-minutes."]}}